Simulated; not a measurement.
{"material": "amorphous In₅₀Hf₂₈Ga₂₂ oxide", "family": "amorphous oxide semiconductors", "design": {"base": "In", "second": "Hf", "second_percent": 28, "third": "Ga", "third_percent": 22, "fourth": null, "fourth_percent": 0}, "nominal_atomic_percent": {"Ga": 8.33, "Hf": 10.61, "In": 18.94, "O": 62.12}, "method": "One cell of this glass, which learned potentials quenched from the melt and DFT then relaxed. One cell's values scatter about the glass's. Springs kept the hot anions from pairing. So fast a quench leaves more disorder than a real glass has, and the composition may really crystallise or unmix. VASP then calculated the cells in r²SCAN+rVV10 at one k-point, without spin. A cell counts as relaxed if no force is over 0.15 eV/Å. A learned potential proposes how the ions follow a strain or a field, and directions in which it slides are pinned. That can leave one cell's modulus a fifth too high. The moduli are Voigt's averages, an upper bound. Neighbours are counted within 1.32 times the cation's usual distance to its three nearest anions, and their means are over the cations. The mean bond length averages each kind of bond's median. The formation energy is from the elements' crystals and molecules, whose runs had their own cutoff and k-meshes, with no correction. The electrons' responses are plain r²SCAN's. The spectrum is of independent electrons on a finer mesh, with the empty bands raised by HSE06's shift. Tauc's line is fitted where α is 30,000 to 200,000 per cm, and no gap is given where it ends well below the cells' lowest transitions. The index is at 633 nm, from ε∞ in a finite field, with that spectrum's dispersion.", "check_against_measurements": {"summary": "Against measurements on dense films and bulk glasses of oxides and oxynitrides, this method's mean error, and its root-mean-square error in a change, were: density 1% low and 5% (45 cases); Young's modulus 18% low and 21% (29 cases); index 1% high and 3% (34 cases); dielectric constant κ 3% low and 37% (76 cases); Tauc gap 13% low and 23% (31 cases, and 1 with no value). Over amorphous materials of all sorts, they were 1% high and 2% for 50 bond lengths, and 1% high and 13% for 53 coordination numbers. No formation energy or thermal conductivity was compared.", "properties": {"density": {"bar": "met", "least_change_taken_as_resolved": "12%"}, "Young's modulus": {"bar": "missed, with an error in a change of 21% (23% among films), against a bar of 11% and 64% for predicting no change", "least_change_taken_as_resolved": "26%"}, "refractive index": {"bar": "missed, with an error in a change of 4.1% among films, against a bar of 3.5% and 19% for predicting no change", "least_change_taken_as_resolved": "7%"}, "dielectric constant κ": {"bar": "missed, with an error in a change of 37% (45% among films), against a bar of 15% and 90% for predicting no change", "least_change_taken_as_resolved": "57%"}, "mean bond length": {"bar": "missed, with an error in a change of 2.7% among films, against a bar of 2% and 22% for predicting no change", "least_change_taken_as_resolved": "4%"}, "mean coordination number": {"bar": "missed, with an error in a change of 13% (15% among films), against a bar of 10% and 69% for predicting no change", "least_change_taken_as_resolved": "17%"}}}, "atoms_in_the_cell": {"Ga": 8, "Hf": 11, "In": 20, "O": 64}, "density_g_per_cm3": 7.278, "youngs_modulus_gpa": 119.838, "mean_coordination": 5.59, "mean_bond_length_angstrom": 2.091, "formation_energy_ev_per_atom": -2.416, "static_dielectric_constant": 15.579, "refractive_index": 2.052, "bulk_modulus_gpa": 113.578, "shear_modulus_gpa": 45.251, "electronic_dielectric_constant": 4.046, "hse06_gap_between_levels_at_gamma_ev": 3.09, "failures": [], "structure_from_the_learned_potential": {"cubic_cell_side_angstrom": 11.016, "positions_angstrom": {"Ga": [[10.098, 5.831, 9.282], [9.931, 1.953, 6.35], [9.585, 3.078, 9.327], [6.015, 1.142, 1.924], [2.945, 6.623, 10.842], [1.758, 2.53, 2.43], [9.172, 9.813, 5.672], [8.671, 7.181, 0.381]], "Hf": [[5.858, 9.453, 10.377], [1.659, 3.128, 5.786], [2.426, 9.359, 5.285], [8.136, 8.425, 8.127], [3.192, 7.842, 7.836], [10.984, 6.623, 5.903], [4.539, 4.465, 6.284], [0.33, 0.631, 0.069], [8.199, 4.869, 7.011], [3.085, 9.368, 1.937], [3.459, 1.144, 0.048]], "In": [[5.892, 5.972, 8.95], [4.349, 4.189, 0.88], [5.858, 2.326, 9.007], [6.802, 1.679, 5.658], [3.992, 10.964, 7.752], [7.938, 3.794, 0.791], [4.155, 1.287, 4.042], [6.071, 7.786, 5.441], [10.311, 4.345, 3.86], [8.404, 0.483, 10.218], [0.141, 0.473, 3.899], [0.378, 8.176, 10.704], [8.354, 9.836, 1.991], [2.187, 3.236, 9.166], [2.744, 6.167, 3.604], [0.47, 10.741, 7.849], [5.84, 7.04, 1.641], [10.836, 8.345, 3.254], [0.464, 4.319, 0.486], [7.299, 5.253, 4.023]], "O": [[2.165, 10.702, 0.631], [2.947, 3.45, 7.298], [4.227, 3.017, 10.113], [6.879, 7.319, 3.48], [2.964, 4.652, 4.99], [4.324, 5.684, 2.34], [1.956, 7.305, 9.42], [9.157, 3.105, 7.495], [5.757, 1.022, 7.428], [8.693, 0.681, 5.913], [10.239, 1.249, 9.356], [7.435, 5.829, 0.729], [4.3, 0.16, 2.06], [0.413, 10.016, 9.855], [0.469, 1.296, 2.07], [1.543, 2.329, 10.991], [0.957, 4.177, 2.53], [9.373, 7.734, 9.718], [8.521, 4.843, 9.211], [2.418, 4.861, 10.98], [1.742, 7.518, 6.27], [9.802, 3.107, 0.253], [9.907, 8.275, 1.432], [6.258, 0.939, 3.738], [10.531, 6.134, 0.087], [7.453, 10.073, 9.174], [7.676, 2.398, 9.968], [9.449, 10.169, 3.686], [6.641, 7.785, 9.46], [8.577, 4.264, 2.75], [0.42, 4.625, 5.774], [4.662, 8.666, 0.884], [9.731, 9.578, 7.501], [7.313, 8.459, 0.821], [9.62, 10.984, 0.783], [1.441, 9.75, 3.299], [0.656, 6.509, 3.804], [4.264, 8.468, 6.185], [4.397, 9.13, 8.947], [6.108, 2.932, 1.386], [2.157, 1.949, 4.171], [9.893, 6.358, 7.543], [5.114, 0.419, 10.216], [10.626, 2.407, 4.676], [4.762, 6.083, 10.765], [3.372, 8.227, 3.655], [7.512, 3.637, 5.52], [6.133, 4.163, 7.858], [0.542, 10.41, 5.618], [7.203, 6.674, 7.239], [9.107, 5.577, 5.194], [4.901, 2.728, 5.363], [0.224, 4.208, 9.223], [2.7, 1.034, 9.089], [4.142, 6.059, 7.74], [2.29, 9.733, 7.423], [0.659, 1.77, 7.039], [3.586, 10.957, 5.493], [9.977, 8.147, 5.129], [5.591, 5.73, 5.166], [7.478, 9.106, 6.216], [6.973, 11.002, 0.909], [2.055, 7.767, 1.061], [3.466, 2.504, 1.792]]}}, "structure_relaxed_by_dft": {"cubic_cell_side_angstrom": 11.005, "positions_angstrom": {"Ga": [[10.107, 5.835, 9.268], [9.936, 1.963, 6.352], [9.562, 3.083, 9.321], [6.022, 1.125, 1.917], [2.925, 6.625, 10.827], [1.763, 2.535, 2.429], [9.159, 9.81, 5.662], [8.648, 7.154, 0.37]], "Hf": [[5.867, 9.436, 10.373], [1.653, 3.135, 5.76], [2.423, 9.349, 5.279], [8.142, 8.408, 8.106], [3.176, 7.821, 7.836], [10.969, 6.629, 5.897], [4.543, 4.453, 6.284], [0.325, 0.643, 0.074], [8.184, 4.874, 6.994], [3.08, 9.369, 1.93], [3.456, 1.142, 0.062]], "In": [[5.885, 5.965, 8.951], [4.342, 4.189, 0.877], [5.847, 2.321, 9.0], [6.799, 1.68, 5.648], [4.0, 10.934, 7.761], [7.937, 3.776, 0.795], [4.155, 1.277, 4.035], [6.047, 7.783, 5.427], [10.312, 4.37, 3.851], [8.41, 0.471, 10.19], [0.144, 0.486, 3.899], [0.357, 8.18, 10.703], [8.347, 9.817, 1.988], [2.155, 3.172, 9.12], [2.745, 6.156, 3.599], [0.481, 10.737, 7.849], [5.828, 7.03, 1.642], [10.835, 8.348, 3.247], [0.468, 4.314, 0.489], [7.284, 5.252, 4.01]], "O": [[2.149, 10.698, 0.643], [2.959, 3.422, 7.274], [4.208, 3.006, 10.101], [6.877, 7.32, 3.47], [2.956, 4.643, 4.99], [4.337, 5.666, 2.36], [1.912, 7.285, 9.401], [9.145, 3.121, 7.483], [5.756, 1.021, 7.412], [8.69, 0.692, 5.913], [10.239, 1.258, 9.337], [7.401, 5.801, 0.714], [4.302, 0.152, 2.033], [0.414, 10.015, 9.851], [0.459, 1.308, 2.067], [1.559, 2.327, 10.99], [0.979, 4.192, 2.54], [9.374, 7.744, 9.712], [8.512, 4.85, 9.199], [2.413, 4.868, 0.012], [1.738, 7.523, 6.26], [9.807, 3.084, 0.265], [9.884, 8.254, 1.443], [6.27, 0.902, 3.734], [10.493, 6.112, 0.107], [7.446, 10.053, 9.155], [7.673, 2.395, 9.962], [9.435, 10.186, 3.683], [6.654, 7.77, 9.46], [8.579, 4.266, 2.74], [0.413, 4.637, 5.793], [4.652, 8.652, 0.886], [9.732, 9.569, 7.498], [7.296, 8.444, 0.821], [9.615, 10.951, 0.785], [1.449, 9.752, 3.299], [0.658, 6.505, 3.803], [4.247, 8.459, 6.192], [4.384, 9.088, 8.961], [6.105, 2.92, 1.383], [2.153, 1.932, 4.168], [9.863, 6.39, 7.533], [5.098, 0.408, 10.186], [10.636, 2.432, 4.676], [4.747, 6.087, 10.755], [3.379, 8.218, 3.65], [7.501, 3.646, 5.499], [6.133, 4.15, 7.841], [0.557, 10.408, 5.618], [7.186, 6.67, 7.233], [9.095, 5.591, 5.183], [4.911, 2.729, 5.328], [0.228, 4.21, 9.211], [2.673, 1.009, 9.086], [4.129, 6.037, 7.737], [2.287, 9.715, 7.421], [0.679, 1.79, 7.051], [3.596, 10.939, 5.49], [9.966, 8.15, 5.115], [5.575, 5.73, 5.164], [7.468, 9.095, 6.202], [6.964, 10.971, 0.878], [2.039, 7.779, 1.061], [3.477, 2.492, 1.8]]}}, "run_times": ["melt and quench on the learned potential PET-MAD-S 1.6 (with VASP's single points, to correct its pressure), 6 runs (98 to 103 atoms): 2,809 to 4,683 s each on 16 vCPUs (AMD EPYC, Intel Xeon).", "r²SCAN+rVV10 relaxation in VASP, 6 runs (98 to 103 atoms): 767 to 9,042 s each on 16 vCPUs (AMD EPYC, Intel Xeon).", "r²SCAN response to a field in VASP, 4 runs (98 to 103 atoms): 1,336 to 3,110 s each on 16 vCPUs (AMD EPYC, Intel Xeon).", "r²SCAN+rVV10 force constants in VASP, 4 runs (98 to 103 atoms): 1,822 to 1,967 s each on 16 vCPUs (AMD EPYC, Intel Xeon).", "r²SCAN+rVV10 elastic constants in VASP, 6 runs (98 to 103 atoms): 2,915 to 9,835 s each on 16 vCPUs (AMD EPYC).", "HSE06 levels in VASP, 4 runs (98 to 103 atoms): 222 to 348 s each on 16 vCPUs (AMD EPYC).", "r²SCAN optical spectrum in VASP, 4 runs (98 to 103 atoms): 1,993 to 2,462 s each on 16 vCPUs (AMD EPYC)."]}